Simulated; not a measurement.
{"material": "P6/mmm SrAg₅(0001) on P-62m Pd₂Ge(11-21)", "family": "joints between two conductors", "design": {"substrate": "Pd2Ge", "film": "SrAg5", "fit": 1}, "method": "One abrupt interface between two stoichiometric slabs in vacuum, at 0 K, with the film strained to the substrate. Indices are on the axes of each space group's standard setting. Each crystal was relaxed beforehand in r²SCAN+rVV10 in VASP. The learned potential PET-MAD ranked its faces and endings, and with D3 chose the arrangement, and but for magnetic metals and some other magnets set the film's thinning and inner displacements and each slab's far face, which DFT holds as they are. r²SCAN+rVV10 in our DFT code (PAW, 480 eV, dipole correction) relaxed up to 6 Å on each side of the interface, and the same atoms of each slab alone, for up to three pairs of endings. The values are those of the pair with the highest work of separation less the cost of its two cuts, which is the potential's less what the bare slabs gain in DFT.", "check_against_measurements": {"summary": "The works were compared with published values for 30 pairs. The 6 pairs of solid elements, whose values rest on estimated surface energies, were 0.27 J/m² off (root mean square), but the 24 of a metal on a carbide, nitride or boride, mostly measured as liquid drops and then raised by 28% (the median by which the solid metals' calculated surface energies exceed their liquids' measured surface tensions), were 1.3 J/m² too high on average, and their differences hardly beat predicting none (1.15 against 1.26 J/m²). The work functions of 41 faces, nearly all of elements, were 0.31 eV off, and 0.11 eV too low on average. Works between other compounds, and the distance, are unchecked. About a fifth of the library was added after this comparison: most of its magnets, ordered alloys and semimetals, every crystal of over 24 atoms, and those with Pr, Nd or a noble gas.", "properties": {"work of separation": {"bar": "missed, with an error in a change of 1.18 J/m², against a bar of 0.45 and 1.44 for predicting no change", "least_change_taken_as_resolved": "1.45 J/m²"}, "contact potential": {"bar": "missed, with an error in a change of 0.41 eV, against a bar of 0.30 and 0.82 for predicting no change", "least_change_taken_as_resolved": "0.45 eV"}}}, "warnings": ["Nothing tests how far the two crystals would react in time, or whether this interface could be grown. Other faces, endings or oxygen contents can give very different values."], "substrate": {"formula": "Pd2Ge", "space_group": "P-62m", "lattice_lengths_A": [6.668, 6.668, 3.485], "face": "(11-21)", "cells_in_the_ending": 1, "outer_planes_before_relaxing": "Pd₂Ge₂, Pd₃ at 0.7 Å, PdGe at 1.2 Å, Pd₂Ge₂ at 2.5 Å", "on_the_relaxed_bare_face": "each element's outermost atom lies at a depth of 0.0 Å for Ge and 0.1 Å for Pd", "bare_work_function_eV": 4.94}, "film": {"formula": "SrAg5", "space_group": "P6/mmm", "lattice_lengths_A": [5.697, 5.697, 4.548], "face": "(0001)", "cells_in_the_ending": 1, "outer_planes_before_relaxing": "SrAg₂, Ag₃ at 2.3 Å", "on_the_relaxed_bare_face": "each element's outermost atom lies at a depth of 0.0 Å for Ag and 0.2 Å for Sr", "note": "The lattice lengths are the unstrained crystal's, and the bare levels the strained film's.", "bare_work_function_eV": 3.66}, "fit": "4 cells of SrAg₅(0001) on 2 of Pd₂Ge(11-21), with [1-100] along [11-2-6], in 111.4 Å² and 162 atoms; the film is strained by +1.4% and −2.2% in the plane and +0.5% along its normal", "values": {"work_of_separation_J_per_m2": 2.19, "shortest_distance_across_A": 2.53, "contact_potential_eV": -1.28}, "standard_errors": {}, "definitions": {"work_of_separation_J_per_m2": "The energy to part the interface into two relaxed slabs, with the film still strained.", "shortest_distance_across_A": "The shortest distance between an atom of the substrate and one of the film.", "contact_potential_eV": "The film's work function less the substrate's, on the bare faces that join."}, "search": ["the learned potential PET-MAD, with D3's dispersion, relaxed 32 placings of 2 pairs of endings, and has a work of separation of 2.29 J/m² for this one", "Pd₂Ge ends, before relaxing and in one cell of its face, in Pd₂Ge₂, Pd₃ at 0.7 Å, PdGe at 1.2 Å, Pd₂Ge₂ at 2.5 Å", "SrAg₅ ends, before relaxing and in one cell of its face, in SrAg₂, Ag₃ at 2.3 Å"], "other_endings": ["in the same DFT with SrAg₅ ending in Ag₃, SrAg₂ at 2.3 Å, which ranks 0.08 J/m² behind: contact potential −0.75 eV and work of separation 2.10 J/m², with a bare work function of 4.19 eV for SrAg₅ and Ag–Ge nearest across (its joined cell's furthest atom, of Ge, moved 0.55 Å)"], "bonding": "shortest distance across 2.53 Å (Ag–Ge, the film's atom first); contacts within 1.17 times their covalent radii and 0.7 Å of both atoms' shortest: Ag–Ge 7.2 per nm² at 2.53–2.84 Å, Ag–Pd 14.4 per nm² at 2.75–3.22 Å, Sr–Pd 5.4 per nm² at 2.89–3.45 Å, Sr–Ge 1.8 per nm² at 3.32–3.34 Å", "structure": {"cell_A": [[-6.183, 7.403, 0.0], [-8.865, -7.403, 0.0], [0.0, 0.0, 38.4]], "symbols": "Ge Pd Pd Pd Pd Pd Pd Ge Ge Ge Pd Pd Pd Pd Pd Pd Ge Ge Ge Pd Pd Pd Pd Pd Pd Ge Ge Ge Pd Pd Pd Pd Pd Pd Ge Ge Ge Pd Pd Pd Pd Pd Pd Ge Ge Ge Pd Pd Pd Pd Pd Pd Ge Ge Ge Pd Pd Pd Pd Pd Pd Ge Ge Ge Pd Pd Pd Pd Pd Pd Ge Ge Ge Pd Pd Pd Pd Pd Pd Ge Ge Ge Pd Pd Pd Pd Pd Pd Ge Ge Ag Ag Ag Sr Ag Ag Ag Ag Ag Sr Ag Ag Ag Ag Ag Sr Ag Ag Ag Ag Ag Sr Ag Ag Ag Ag Ag Sr Ag Ag Ag Ag Ag Sr Ag Ag Ag Ag Ag Sr Ag Ag Ag Ag Ag Sr Ag Ag Ag Ag Ag Sr Ag Ag Ag Ag Ag Sr Ag Ag Ag Ag Ag Sr Ag Ag Ag Ag Ag Sr Ag Ag", "substrate_atoms": 90, "positions_from_the_learned_potential_A": [[-14.63, -0.49, 7.11], [-13.1, -2.33, 7.32], [-11.31, -4.46, 7.75], [-8.52, -5.49, 7.69], [-1.93, 0.02, 7.69], [-8.24, -2.63, 8.21], [-4.81, 0.24, 8.21], [-10.81, -1.97, 8.12], [-4.98, 2.88, 8.11], [-10.18, -5.8, 9.49], [-14.78, -0.31, 9.62], [-4.12, 4.92, 10.06], [-10.22, -3.35, 10.11], [-3.73, 2.05, 10.1], [-10.05, -0.56, 10.44], [-6.52, 2.39, 10.45], [-5.11, 0.1, 10.74], [-8.05, -2.36, 10.74], [-2.96, 3.54, 11.92], [-10.22, -5.78, 11.98], [-14.6, -0.54, 12.44], [-11.84, -1.43, 12.48], [-5.34, 3.99, 12.48], [-4.12, 1.39, 12.87], [-9.5, -3.11, 12.87], [-6.71, 2.02, 13.07], [-9.67, -0.43, 13.07], [-13.44, -1.9, 14.34], [-3.0, 3.59, 14.43], [-1.25, 1.39, 14.9], [-6.0, 0.51, 14.86], [-8.29, -1.44, 14.8], [-5.78, 3.34, 15.22], [-11.14, -1.08, 15.26], [-9.64, -3.52, 15.47], [-3.79, 1.52, 15.57], [-7.7, 0.07, 16.82], [-4.74, 5.46, 16.86], [-11.5, -3.95, 17.32], [-8.85, -4.92, 17.43], [-2.48, 0.6, 17.49], [-9.06, -2.0, 17.37], [-5.36, 0.7, 17.56], [-11.39, -1.44, 17.83], [-5.19, 3.19, 17.75], [-7.11, -0.49, 7.11], [-5.58, -2.33, 7.32], [-9.97, 2.94, 7.75], [-7.18, 1.91, 7.69], [-9.46, 0.02, 7.69], [-6.9, 4.77, 8.21], [-12.33, 0.24, 8.21], [-3.28, -1.97, 8.12], [-6.32, -4.52, 8.11], [-8.84, 1.6, 9.49], [-7.26, -0.31, 9.62], [-5.46, -2.48, 10.06], [-8.88, 4.05, 10.11], [-11.26, 2.05, 10.1], [-2.53, -0.56, 10.44], [-7.86, -5.01, 10.45], [-12.63, 0.1, 10.74], [-6.71, 5.05, 10.74], [-10.48, 3.54, 11.92], [-8.88, 1.62, 11.98], [-7.07, -0.54, 12.44], [-4.31, -1.43, 12.48], [-6.68, -3.42, 12.48], [-11.64, 1.39, 12.87], [-8.16, 4.3, 12.87], [-8.05, -5.4, 13.08], [-2.14, -0.43, 13.1], [-5.91, -1.91, 14.34], [-10.52, 3.58, 14.36], [-8.75, 1.4, 14.87], [-13.54, 0.51, 14.93], [-6.96, 5.97, 14.88], [-7.14, -4.07, 15.19], [-3.61, -1.11, 15.28], [-8.28, 3.92, 15.46], [-11.3, 1.52, 15.52], [-0.15, 0.05, 16.87], [-6.15, -1.9, 16.84], [-10.22, 3.57, 17.14], [-7.6, 2.47, 17.41], [-9.99, 0.72, 17.48], [-7.63, 5.31, 17.55], [-12.82, 0.7, 17.63], [-3.9, -1.41, 17.84], [-6.48, -4.18, 17.68], [-8.67, -5.31, 31.25], [-11.32, -4.38, 31.29], [-2.02, 0.24, 31.25], [-14.4, -0.69, 29.11], [-10.29, -5.61, 29.0], [-2.6, -1.31, 29.0], [-8.66, -5.31, 26.73], [-11.31, -4.39, 26.73], [-2.02, 0.24, 26.73], [-14.4, -0.68, 24.53], [-10.3, -5.61, 24.46], [-2.62, -1.31, 24.45], [-8.68, -5.34, 22.19], [-11.31, -4.38, 22.15], [-1.96, 0.24, 22.2], [-14.41, -0.74, 20.0], [-10.29, -5.57, 19.75], [-2.5, -1.25, 19.96], [-4.23, -1.61, 31.25], [-6.89, -0.68, 31.29], [-6.45, -3.46, 31.25], [-9.97, 3.02, 29.11], [-5.86, -1.9, 29.0], [-7.03, -5.01, 29.0], [-4.23, -1.61, 26.73], [-6.88, -0.69, 26.73], [-6.45, -3.46, 26.73], [-9.97, 3.01, 24.5], [-5.88, -1.9, 24.41], [-7.03, -4.96, 24.45], [-4.25, -1.63, 22.14], [-6.9, -0.69, 22.04], [-6.44, -3.45, 22.1], [-9.94, 3.0, 20.03], [-5.91, -1.87, 19.67], [-7.12, -5.13, 19.93], [-5.11, 3.94, 31.25], [-7.76, 4.87, 31.29], [-7.33, 2.09, 31.25], [-4.66, 1.17, 29.11], [-6.73, 3.65, 29.0], [-7.9, 0.54, 29.0], [-5.1, 3.94, 26.73], [-7.76, 4.87, 26.73], [-7.32, 2.09, 26.73], [-4.67, 1.16, 24.58], [-6.72, 3.62, 24.44], [-7.89, 0.52, 24.41], [-5.11, 3.96, 22.15], [-7.76, 4.84, 22.19], [-7.33, 2.07, 22.1], [-4.59, 1.17, 20.36], [-6.78, 3.68, 19.81], [-7.87, 0.5, 19.58], [-9.54, 0.24, 31.25], [-12.19, 1.17, 31.29], [-11.76, -1.61, 31.25], [-9.1, -2.54, 29.11], [-11.17, -0.05, 29.0], [-12.34, -3.16, 29.0], [-9.54, 0.24, 26.73], [-12.19, 1.17, 26.73], [-11.76, -1.61, 26.73], [-9.1, -2.54, 24.54], [-11.14, -0.08, 24.44], [-12.35, -3.16, 24.44], [-9.51, 0.25, 22.12], [-12.18, 1.18, 22.22], [-11.78, -1.61, 22.15], [-9.12, -2.61, 20.22], [-11.19, 0.02, 19.92], [-12.36, -3.19, 19.81]], "relaxed_positions_A": [[-14.63, -0.49, 7.11], [-13.1, -2.33, 7.32], [-11.31, -4.46, 7.75], [-8.52, -5.49, 7.69], [-1.93, 0.02, 7.69], [-8.24, -2.63, 8.21], [-4.81, 0.24, 8.21], [-10.81, -1.97, 8.12], [-4.98, 2.88, 8.11], [-10.18, -5.8, 9.49], [-14.78, -0.31, 9.62], [-4.12, 4.92, 10.06], [-10.22, -3.35, 10.11], [-3.73, 2.05, 10.1], [-10.05, -0.56, 10.44], [-6.52, 2.39, 10.45], [-5.11, 0.1, 10.74], [-8.05, -2.36, 10.74], [-2.96, 3.54, 11.92], [-10.22, -5.78, 11.98], [-14.6, -0.54, 12.44], [-11.84, -1.43, 12.48], [-5.34, 3.99, 12.48], [-4.12, 1.39, 12.87], [-9.5, -3.11, 12.87], [-6.71, 2.02, 13.06], [-9.67, -0.44, 13.06], [-13.45, -1.89, 14.33], [-3.0, 3.6, 14.43], [-1.24, 1.39, 14.91], [-6.0, 0.52, 14.87], [-8.3, -1.43, 14.81], [-5.78, 3.34, 15.23], [-11.14, -1.06, 15.26], [-9.64, -3.51, 15.46], [-3.78, 1.52, 15.56], [-7.7, 0.07, 16.83], [-4.73, 5.45, 16.86], [-11.49, -3.96, 17.32], [-8.83, -4.91, 17.41], [-2.49, 0.6, 17.47], [-9.04, -2.0, 17.38], [-5.36, 0.71, 17.57], [-11.39, -1.45, 17.82], [-5.15, 3.19, 17.75], [-7.11, -0.49, 7.11], [-5.58, -2.33, 7.32], [-9.97, 2.94, 7.75], [-7.18, 1.91, 7.69], [-9.46, 0.02, 7.69], [-6.9, 4.77, 8.21], [-12.33, 0.24, 8.21], [-3.28, -1.97, 8.12], [-6.32, -4.52, 8.11], [-8.84, 1.6, 9.49], [-7.26, -0.31, 9.62], [-5.46, -2.48, 10.06], [-8.88, 4.05, 10.11], [-11.26, 2.05, 10.1], [-2.53, -0.56, 10.44], [-7.86, -5.01, 10.45], [-12.63, 0.1, 10.74], [-6.71, 5.05, 10.74], [-10.48, 3.54, 11.92], [-8.88, 1.62, 11.98], [-7.07, -0.54, 12.44], [-4.31, -1.43, 12.48], [-6.68, -3.42, 12.48], [-11.64, 1.39, 12.87], [-8.16, 4.3, 12.87], [-8.05, -5.4, 13.07], [-2.14, -0.43, 13.09], [-5.91, -1.9, 14.33], [-10.51, 3.59, 14.37], [-8.75, 1.41, 14.88], [-13.53, 0.53, 14.93], [-6.97, 5.97, 14.89], [-7.14, -4.06, 15.19], [-3.62, -1.09, 15.27], [-8.27, 3.92, 15.46], [-11.29, 1.52, 15.52], [-0.16, 0.05, 16.87], [-6.13, -1.91, 16.85], [-10.21, 3.54, 17.13], [-7.57, 2.48, 17.4], [-9.98, 0.7, 17.47], [-7.65, 5.32, 17.54], [-12.82, 0.7, 17.63], [-3.89, -1.41, 17.81], [-6.48, -4.18, 17.67], [-8.67, -5.3, 31.26], [-11.32, -4.38, 31.3], [-2.02, 0.25, 31.26], [-14.41, -0.68, 29.12], [-10.29, -5.6, 29.01], [-2.6, -1.31, 29.01], [-8.66, -5.31, 26.74], [-11.32, -4.38, 26.74], [-2.02, 0.24, 26.74], [-14.41, -0.67, 24.51], [-10.31, -5.59, 24.46], [-2.61, -1.31, 24.44], [-8.68, -5.34, 22.18], [-11.31, -4.38, 22.15], [-1.96, 0.25, 22.19], [-14.4, -0.74, 19.99], [-10.29, -5.56, 19.72], [-2.5, -1.25, 19.95], [-4.24, -1.6, 31.26], [-6.89, -0.68, 31.3], [-6.45, -3.45, 31.26], [-9.97, 3.02, 29.12], [-5.86, -1.9, 29.01], [-7.03, -5.01, 29.01], [-4.23, -1.61, 26.74], [-6.88, -0.68, 26.74], [-6.45, -3.46, 26.74], [-9.96, 3.01, 24.49], [-5.88, -1.91, 24.42], [-7.03, -4.97, 24.45], [-4.24, -1.65, 22.14], [-6.89, -0.69, 22.07], [-6.43, -3.45, 22.1], [-9.94, 3.01, 20.01], [-5.89, -1.84, 19.71], [-7.11, -5.13, 19.93], [-5.11, 3.95, 31.26], [-7.76, 4.87, 31.3], [-7.33, 2.1, 31.26], [-4.67, 1.17, 29.12], [-6.74, 3.65, 29.01], [-7.91, 0.54, 29.01], [-5.11, 3.95, 26.74], [-7.76, 4.87, 26.74], [-7.33, 2.1, 26.74], [-4.66, 1.16, 24.57], [-6.72, 3.63, 24.44], [-7.88, 0.51, 24.42], [-5.11, 3.96, 22.15], [-7.75, 4.85, 22.18], [-7.34, 2.08, 22.1], [-4.59, 1.17, 20.35], [-6.76, 3.67, 19.81], [-7.85, 0.49, 19.6], [-9.54, 0.25, 31.26], [-12.2, 1.17, 31.3], [-11.76, -1.6, 31.26], [-9.1, -2.53, 29.12], [-11.17, -0.05, 29.01], [-12.34, -3.16, 29.01], [-9.54, 0.24, 26.74], [-12.19, 1.17, 26.74], [-11.76, -1.61, 26.74], [-9.1, -2.54, 24.53], [-11.15, -0.08, 24.44], [-12.35, -3.15, 24.44], [-9.5, 0.27, 22.13], [-12.18, 1.18, 22.21], [-11.77, -1.61, 22.15], [-9.11, -2.6, 20.21], [-11.17, 0.02, 19.93], [-12.37, -3.19, 19.81]], "largest_force_eV_per_A": 0.024}, "run_times": ["structure search with the learned potential PET-MAD and D3 (162 atoms): 422 s on 16 vCPUs (AMD EPYC).", "r²SCAN+rVV10 relaxation of a slab in our DFT code, 5 runs (72 to 162 atoms): 79 to 1,187 s each on 16 vCPUs (AMD EPYC, Intel Xeon).", "r²SCAN+rVV10 single point of a slab in our DFT code, 2 runs (162 atoms): 456 to 588 s each on 60 vCPUs (Intel Xeon).", "r²SCAN+rVV10 single point of a slab in our DFT code, 3 runs (72 to 90 atoms): 147 to 230 s each on 16 vCPUs (AMD EPYC, Intel Xeon)."]}